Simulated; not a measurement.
{"formula": "VZn", "space_group": "P2_1/m", "property": "Bader charges", "method": {"name": "r²SCAN, with Bader's analysis of the density", "program": "our DFT code", "known_error": "In our tests on over 100 crystals, our DFT code's and VASP's mean charges of an element differed by 0.01 e in the median, and by about 0.3 e at most, in perchlorates, where our DFT code's match a calculation with all the electrons."}, "notes": ["Sites are numbered by element in the order of the structure's list, and are given only where an element's atoms differ by 0.05 e or more.", "A Bader charge is not an oxidation state: in a salt it's usually smaller, and in an alloy it also counts how the atoms share the space.", "Our own script averages the atoms' charges, and gives any maximum of the density on a bond between two like atoms of a non-metal or metalloid to those atoms.", "Electrons between the atoms, as in an electride, count as an atom's unless the density has a maximum there.", "The remaining notes are on the crystal's structure and ground state.", "r²SCAN can give a metal moments that are too large, or that the real one lacks, and can choose the wrong order."], "values": {"mean_charges_e": {"V": 0.35, "Zn": -0.35}, "charges_of_unlike_sites_e": {"V1": 0.33, "V2": 0.31, "V3": 0.41, "Zn1": -0.36, "Zn2": -0.43, "Zn3": -0.26}, "mean_basin_volumes_Å3": {"V": 12.7, "Zn": 15.0}}, "structure": {"cell": {"a": 5.294, "b": 4.278, "c": 7.655, "beta": 107.08}, "sites": [["V", "2e", 0.0366, 0.25, 0.4177], ["V", "2e", 0.5425, 0.25, 0.4383], ["V", "2e", 0.8789, 0.25, 0.7425], ["Zn", "2e", 0.231, 0.25, 0.0946], ["Zn", "2e", 0.3776, 0.25, 0.7489], ["Zn", "2e", 0.7336, 0.25, 0.0811]], "relaxed_in": "r²SCAN", "starting_structure": "a calculated one from the Open Quantum Materials Database"}, "ground_state": {"method": "r²SCAN", "program": "our DFT code", "energy_above_hull_meV_per_atom": 71, "magnetic_order": "antiferromagnetic"}, "notes_on_the_results": {"notes": ["The remaining notes are on the crystal's structure and ground state.", "Another structure of this formula, one from Alexandria in space group Cmme, lies 49 meV per atom below the crystal."]}, "run_times": {"this_property": ["Our DFT code, r²SCAN single point with Bader charges (24 atoms, 288 k-points, spin-polarised): 87 s on 16 vCPUs (AMD EPYC)."]}}